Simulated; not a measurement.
{"formula": "Pb2O(SO4)", "space_group": "C2/m", "property": "Seebeck coefficient against doping and temperature", "of": {"carriers": "holes"}, "method": {"name": "Boltzmann equation at a constant relaxation time, on HSE06's bands with spin–orbit coupling, as our own script fitted them to its levels and r²SCAN's", "program": "The DFT code and BoltzTraP2 26.3.1", "known_error": "In our only tests with gaps over 1 eV in r²SCAN, on three oxides and TiCoSb, whose gaps reach 2.2 eV, it fell short of all 14 measured coefficients, typically by a third."}, "notes": ["BoltzTraP2 interpolated the bands from 256 k-points that symmetry leaves distinct, and misses further points near the edges by about 1 meV.", "Each mass is that of one parabolic band with as many holes and the same conductivity or Seebeck coefficient.", "The values without an axis are for grains of all orientations side by side. In so low a symmetry the axes are the conductivity's principal ones, which are found anew at each doping and temperature.", "While one sign of carrier conducts, the coefficient depends on how the relaxation time changes with energy, and not on its length. The second set of values has scattering in proportion to the density of states, which in doped crystals missed measurements by more, nearly always falling short, and sometimes had the wrong sign.", "Doping only moves the Fermi level in the static crystal's bands, which is crude at 10²¹ per cm³. Phonon drag and polarons are left out, and whether the crystal can be so doped or so heated isn't calculated.", "The remaining notes are on the crystal's structure and ground state.", "The gap in r²SCAN is typically 20 to 30% too narrow, by our tests.", "With spin–orbit coupling a gap in r²SCAN is usually too narrow, so it needn't be nearer the real one than the gap without."], "caution": "Some of these results are doubtful; see the notes after them.", "values": {"net_doping_per_cm3": [1e+18, 1e+19, 1e+20, 1e+21], "seebeck_coefficient_microvolt_per_K": {"300 K": [662, 464, 268, 96], "600 K": [744, 545, 348, 160], "900 K": [787, 589, 391, 198]}, "seebeck_coefficient_with_scattering_by_density_of_states_microvolt_per_K": {"300 K": [612, 413, 216, 50], "600 K": [698, 499, 303, 126], "900 K": [759, 561, 364, 181]}, "seebeck_coefficient_by_axis_microvolt_per_K": {"best conducting": {"300 K": [654, 456, 259, 75], "600 K": [722, 524, 326, 135], "900 K": [768, 570, 372, 206]}, "second": {"300 K": [667, 469, 274, 111], "600 K": [756, 558, 361, 173], "900 K": [797, 599, 401, 180]}, "third": {"300 K": [723, 525, 333, 159], "600 K": [808, 610, 412, 212], "900 K": [827, 629, 430, 227]}}, "conductivity_over_relaxation_time_1e18_per_ohm_m_s": {"300 K": [0.014, 0.14, 1.4, 12], "600 K": [0.011, 0.11, 1.1, 9.5], "900 K": [0.0092, 0.092, 0.91, 8.4]}, "conductivity_over_relaxation_time_by_axis_1e18_per_ohm_m_s": {"best conducting": {"300 K": [0.025, 0.25, 2.4, 18], "600 K": [0.017, 0.17, 1.6, 13], "900 K": [0.013, 0.12, 1.2, 11]}, "second": {"300 K": [0.016, 0.16, 1.6, 14], "600 K": [0.014, 0.14, 1.3, 12], "900 K": [0.012, 0.12, 1.2, 11]}, "third": {"300 K": [0.0022, 0.022, 0.22, 2.9], "600 K": [0.0029, 0.029, 0.29, 3.2], "900 K": [0.0031, 0.031, 0.31, 3.2]}}, "fermi_level_below_the_valence_band_top_eV": {"300 K": [-0.14, -0.08, -0.02, 0.07], "600 K": [-0.34, -0.22, -0.1, 0.04], "900 K": [-0.55, -0.37, -0.19, 0.0]}, "conductivity_mass_in_electron_masses": {"300 K": [2.0, 2.0, 2.0, 2.4], "600 K": [2.6, 2.6, 2.6, 3.0], "900 K": [3.1, 3.1, 3.1, 3.4]}, "seebeck_mass_in_electron_masses": {"300 K": [3.7, 3.7, 3.7, 3.4], "600 K": [3.5, 3.5, 3.5, 3.4], "900 K": [3.2, 3.2, 3.2, 3.1]}, "highest_power_factor_over_relaxation_time_1e10_W_per_m_K2_s": {"300 K": 13, "600 K": 25, "900 K": 33}, "doping_at_that_power_factor_per_cm3": {"300 K": 4e+20, "600 K": 9e+20, "900 K": 1e+21}, "seebeck_coefficient_at_that_power_factor_microvolt_per_K": {"300 K": 162, "600 K": 172, "900 K": 198}, "gap_of_these_bands_eV": 4.16}, "structure": {"cell": {"a": 13.809, "b": 5.704, "c": 7.077, "beta": 115.48}, "sites": [["Pb", "4i", 0.0265, 0, 0.2723], ["Pb", "4i", 0.3538, 0, 0.8957], ["S", "4i", 0.3315, 0, 0.3418], ["O", "4g", 0, 0.2471, 0], ["O", "4i", 0.2146, 0, 0.2871], ["O", "4i", 0.3946, 0, 0.5722], ["O", "8j", 0.1429, 0.2882, 0.7504]], "relaxed_in": "r²SCAN", "starting_structure": "a measured one from the Crystallography Open Database"}, "ground_state": {"method": "r²SCAN", "program": "dft", "energy_above_hull_meV_per_atom": 0, "magnetic_order": "none"}, "notes_on_the_results": {"notes": ["The bands are r²SCAN's, corrected by a fit to HSE06's own levels at 37 k-points. Near the edges the fit misses a point that is left out of it by about 5 meV, on average.", "The bands have a gap of 4.16 eV, against a gap of 3.45 eV in r²SCAN with spin–orbit coupling.", "Within 0.3 eV of their top, the valence bands have maxima at the zone-boundary point k = (0.5, 0.5, 0) (one valley), at a point near k = (1, 0.39, −0.5) (2 valleys, 0.05 eV lower) and at a point near k = (0.32, 0.46, −0.18) (2 valleys, 0.17 eV lower). Here k is in the reciprocal axes of the conventional cell. Valleys with a barrier of under 15 meV between them count as one.", "The highest power factor is sought among the dopings of 10¹⁷ to 10²¹ per cm³ that give the coefficient the carriers' own sign, and leave the Fermi level within 0.5 eV of the gap. At 900 K it is still rising at one of those limits."]}, "run_times": {"this_property": ["r²SCAN+SOC single point with band energies, 6 runs (16 atoms, 48 k-points): from 14 s (bands at 7 k-points) to 42 s (bands at 107 k-points) on 16 vCPUs (AMD EPYC), summing to 2.8 min.", "Gaussian-process model of a hybrid's correction to the bands, 3 runs: 2 s each on 4 vCPUs (AMD EPYC), summing to 6 s.", "HSE06+SOC single point with band energies, 2 runs (16 atoms, 16 k-points, light settings): 84 s (bands at 12 k-points) and 1.7 min (bands at 18 k-points) on 16 vCPUs (AMD EPYC).", "BoltzTraP2, band interpolation and Boltzmann transport (16 atoms, 9 bands, 256 irreducible k-points): 7 s on 4 vCPUs (AMD EPYC).", "BoltzTraP2, band interpolation and search for valleys (16 atoms, 9 bands, 256 irreducible k-points): 3 s on 4 vCPUs (AMD EPYC).", "Together these used 95 vCPU-minutes."]}}